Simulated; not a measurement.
{"formula": "Fe2Al13", "space_group": "P-1", "property": "relaxed structure and formation energy", "method": {"name": "r²SCAN", "program": "dft", "known_error": "On magnetic metals in our tests, it missed measured formation enthalpies by 0.08 eV per atom and volumes by 2% on average. Its competing phases and elements may have used one too. Put on one zero, their energies agreed within 0.13 meV per atom in nine of ten, but about one magnetic run in fifty ended in another state."}, "notes": ["A learned potential took the relaxation's first steps, and DFT finished it. No distortion of lower symmetry was looked for, except any that an order of spins or orbitals brings, so the crystal may be unstable against one.", "The hull is built from a list of measured and predicted phases of these elements, in the same method. Most of those were relaxed by a learned potential and then loosely by DFT, which in a few left the potential's cell as it was.", "In our tests the cohesive energies of 22 transition metals missed by 0.4 eV per atom on average, and a compound carries its elements' errors in proportion.", "The states at the Fermi level are averaged over about 0.1 eV.", "A label such as Al1 counts that element's sites, in the structure's order.", "The formation energy is relative to ferromagnetic bcc Fe and fcc Al.", "Our list of phases has no other structure of this formula, so none was compared.", "r²SCAN puts the magnetic metals Cr, Fe and Co too low in energy beside many of their compounds, so one that has been made can seem unstable, most of all where that element is among its competing phases. In our tests, the formation energies of CoSb, Co₂P, Zr₂Co, HfCo₂, FeGe, FeSi and Cr₃Si lay about 0.1 to 0.2 eV per atom above measured ones, but those of Pt's alloys with Cr or Fe (CrPt₃, FePt, FePt₃ and Fe₃Pt) lay about as far below.", "r²SCAN can give a metal moments that are too large, or that the real one lacks, and can choose the wrong order."], "values": {"formation_energy_eV_per_atom": -0.046, "energy_above_hull_meV_per_atom": 80, "cohesive_energy_eV_per_atom": 3.78, "band_gap_eV": 0.0, "states_at_fermi_level_per_eV_per_atom": 0.37, "unenhanced_sommerfeld_coefficient_mJ_per_K2_per_mol_of_atoms": 0.87, "density_g_per_cm3": 3.44, "volume_Å3_per_atom": 14.89, "magnetic_order": "antiferromagnetic", "kind_of_order_is_decided_in_this_method": true, "net_moment_μB_per_formula_unit": 0.0, "dimensions_of_bonding": 3, "is_polar": false, "nearest_neighbours_Å": {"Fe–Al": 2.59, "Al–Al": 2.62}, "neighbours": {"Fe": "11 Al at 2.59 to 2.89 Å and 1 Fe at 3.06 Å [cuboctahedron]", "Al1 and Al4": "12 Al at 2.72 to 2.98 Å [cuboctahedron]", "Al2": "2 Fe at 2.59 and 2.60 Å and 10 Al at 2.69 to 2.82 Å [cuboctahedron]", "Al3": "10 Al at 2.62 to 3.03 Å and 2 Fe at 2.66 and 2.68 Å", "Al5": "3 Fe (1 at 2.62, 1 at 2.69 and 1 at 2.89 Å) and 9 Al at 2.62 to 2.87 Å [cuboctahedron]", "Al6": "9 Al at 2.62 to 2.83 Å and 3 Fe (1 at 2.63, 1 at 2.65 and 1 at 2.73 Å) [cuboctahedron]", "Al7": "1 Fe at 2.70 Å and 11 Al at 2.72 to 3.03 Å [cuboctahedron]"}, "lowest_mixture_of_other_formulas": [{"formula": "Fe4Al13", "space_group": "C2/m", "share_of_atoms": 0.567, "formation_energy_eV_per_atom": -0.221, "structure_is_from": "the Materials Project"}, {"formula": "Al", "share_of_atoms": 0.433}], "energy_above_that_mixture_meV_per_atom": 80}, "structure": {"cell": {"a": 4.748, "b": 6.188, "c": 8.288, "alpha": 72.24, "beta": 74.53, "gamma": 83.44}, "sites": [["Fe", "2i", 0.1377, 0.7765, 0.4666], ["Al", "1a", 0, 0, 0], ["Al", "2i", 0.0504, 0.4066, 0.7252], ["Al", "2i", 0.2028, 0.1816, 0.2287], ["Al", "2i", 0.2646, 0.6052, 0.9319], ["Al", "2i", 0.3078, 0.0064, 0.6497], ["Al", "2i", 0.4073, 0.3993, 0.4066], ["Al", "2i", 0.4744, 0.7989, 0.1433]], "relaxed_in": "r²SCAN", "before_relaxation": {"source": "a calculated one from the Alexandria database", "space_group": "P-1", "cell": {"a": 4.795, "b": 6.28, "c": 8.195, "alpha": 72.23, "beta": 73.62, "gamma": 81.74}, "sites": [["Fe", "2i", 0.1627, 0.792, 0.4549], ["Al", "1a", 0, 0, 0], ["Al", "2i", 0.0407, 0.414, 0.7131], ["Al", "2i", 0.2021, 0.1792, 0.239], ["Al", "2i", 0.2592, 0.6044, 0.933], ["Al", "2i", 0.2966, 0.0106, 0.6447], ["Al", "2i", 0.4242, 0.3998, 0.4042], ["Al", "2i", 0.4832, 0.7979, 0.143]]}}, "run_times": {"relaxation_and_ground_state": ["The learned potential PET-OMat, first guess at the structure, which DFT may not use (15 atoms): 8 s on 4 vCPUs (Intel Xeon).", "r²SCAN single point, 11 runs: from 16 s (15 atoms, 216 k-points, light settings) to 1.9 min (15 atoms, 216 k-points, spin-polarised, light settings) on 4 vCPUs, summing to 11 min.", "r²SCAN single point, 11 runs (spin-polarised): from 12 s (30 atoms, 120 k-points, light settings) to 73 s (30 atoms, 216 k-points) on 16 vCPUs, summing to 5.1 min.", "r²SCAN single point, 11 runs (spin-polarised): from 3 s (15 atoms, 192 k-points, light settings) to 4 s (30 atoms, 216 k-points) on one H100 GPU, summing to 35 s.", "r²SCAN relaxation, 3 runs (spin-polarised): from 26 s (15 atoms, 432 k-points, 5 steps) to 37 s (15 atoms, 200 k-points, 9 steps) on 16 vCPUs (AMD EPYC), summing to 96 s.", "r²SCAN relaxation, 3 runs (30 atoms, spin-polarised): from 4 s (96 k-points, 5 steps) to 5 s (96 k-points, 6 steps) on one H100 GPU, summing to 14 s.", "r²SCAN single point with band energies (30 atoms, 216 k-points, bands at 280 k-points, spin-polarised): 6 s on one H100 GPU.", "Together these used 2.5 vCPU-hours and 54 s of an H100."]}}